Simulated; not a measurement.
{"formula": "K3B6O10Br", "space_group": "R3m", "property": "formation and cohesive energy", "units": {"formation energy": "eV per atom", "cohesive energy": "eV per atom"}, "notes": ["The measured volume is a single paper's, mostly at room temperature, and other papers' can differ from it by 1 or 2%.", "These energies are for 0 K, without zero-point motion, and without spin–orbit coupling unless their method names it.", "The starting structure is a measured one from the Crystallography Open Database, with 20 atoms in the primitive cell.", "A method without structure_from relaxed the crystal itself. Its time sums all of its runs on this crystal, with any search of magnetic orders. A method with structure_from starts from that ground state, whose runs its time leaves out, and so does one with relaxed_again_from, which then relaxes the crystal by its own method. Runs on elements and free atoms, which many crystals share, are mostly left out too. Machines differ, so like runs' times can differ severalfold. K-points are counted before symmetry."], "calculated": {"the local density approximation": [{"method": "LDA", "program": "our DFT code", "notes": ["Its PAW files were made for PBE, and in tests two programs' LDA formation energies typically differed by 0.01 eV per atom, and by 0.02 in oxides."], "values": {"formation energy": -2.639}, "volume_above_measured_percent": -4.9, "vCPU_hours": 0.061, "longest_run": "Our DFT code, LDA single point with band energies (20 atoms, 54 k-points, bands at 50 k-points): 14 s on 4 vCPUs (AMD EPYC)"}], "GGAs": [{"method": "BLYP", "program": "our DFT code", "values": {"formation energy": -2.457}, "volume_above_measured_percent": 6.5, "vCPU_hours": 0.064, "longest_run": "Our DFT code, BLYP single point (20 atoms, 54 k-points, spin-polarised): 13 s on 4 vCPUs (AMD EPYC)"}, {"method": "PBE", "program": "VASP 6.6.1", "values": {"formation energy": -2.353}, "volume_above_measured_percent": 3.7}, {"method": "PBE", "program": "our DFT code", "values": {"formation energy": -2.354}, "volume_above_measured_percent": 3.9, "vCPU_hours": 0.057, "longest_run": "Our DFT code, PBE relaxation (20 atoms, 54 k-points, 7 steps): 12 s on 4 vCPUs (AMD EPYC)"}, {"method": "PBEsol", "program": "our DFT code", "values": {"formation energy": -2.417}, "volume_above_measured_percent": -0.1, "vCPU_hours": 0.058, "longest_run": "Our DFT code, PBEsol single point (20 atoms, 54 k-points, spin-polarised): 15 s on 4 vCPUs (AMD EPYC)"}, {"method": "PBEsol", "program": "VASP 6.6.1", "values": {"formation energy": -2.418}, "volume_above_measured_percent": -0.1}, {"method": "revPBE", "program": "our DFT code", "values": {"formation energy": -2.238}, "volume_above_measured_percent": 7.7, "vCPU_hours": 0.066, "longest_run": "Our DFT code, revPBE relaxation (20 atoms, 54 k-points, 8 steps): 14 s on 4 vCPUs (AMD EPYC)"}, {"method": "RPBE", "program": "our DFT code", "values": {"formation energy": -2.23}, "volume_above_measured_percent": 8.6, "vCPU_hours": 0.067, "longest_run": "Our DFT code, RPBE single point (20 atoms, 54 k-points, spin-polarised): 14 s on 4 vCPUs (AMD EPYC)"}], "GGAs with dispersion forces": [{"method": "BEEF-vdW", "program": "VASP 6.6.1", "values": {"formation energy": -2.354}, "volume_above_measured_percent": 4.4}, {"method": "optB86b-vdW", "program": "VASP 6.6.1", "values": {"formation energy": -2.477}, "volume_above_measured_percent": -0.3}, {"method": "optB88-vdW", "program": "VASP 6.6.1", "values": {"formation energy": -2.547}, "volume_above_measured_percent": -0.1}, {"method": "PBE+D3", "program": "our DFT code", "values": {"formation energy": -2.394}, "volume_above_measured_percent": 0.6, "vCPU_hours": 0.061, "longest_run": "Our DFT code, PBE+D3 single point (20 atoms, 54 k-points, spin-polarised): 12 s on 4 vCPUs (AMD EPYC)"}, {"method": "rev-vdW-DF2", "program": "VASP 6.6.1", "values": {"formation energy": -2.468}, "volume_above_measured_percent": 0.0}, {"method": "revPBE+D3", "program": "our DFT code", "values": {"formation energy": -2.314}, "volume_above_measured_percent": 1.3, "vCPU_hours": 0.063, "longest_run": "Our DFT code, revPBE+D3 single point with band energies (20 atoms, 54 k-points, bands at 39 k-points): 13 s on 4 vCPUs (AMD EPYC)"}, {"method": "rVV10", "program": "VASP 6.6.1", "values": {"formation energy": -2.465}, "volume_above_measured_percent": 0.6}, {"method": "vdW-DF-cx", "program": "VASP 6.6.1", "values": {"formation energy": -2.43}, "volume_above_measured_percent": 0.1}, {"method": "vdW-DF2", "program": "VASP 6.6.1", "values": {"formation energy": -2.552}, "volume_above_measured_percent": 4.0}, {"method": "vdW-DF3-opt2", "program": "VASP 6.6.1", "values": {"formation energy": -2.494}, "volume_above_measured_percent": -0.9}], "meta-GGAs": [{"method": "LAK", "program": "VASP 6.6.1", "values": {"formation energy": -2.518}, "volume_above_measured_percent": -0.7}, {"method": "MS2", "program": "VASP 6.6.1", "values": {"formation energy": -2.41}, "volume_above_measured_percent": -0.5}, {"method": "revTPSS", "program": "VASP 6.6.1", "notes": ["In our tests this functional took one or more elements, which it isn't run on, to energies that seem too low by over 0.1 eV per atom. A compound could do the same."], "values": {"formation energy": -2.355}, "volume_above_measured_percent": 2.2}, {"method": "r²SCAN", "program": "our DFT code", "values": {"formation energy": -2.539, "cohesive energy": 6.01}, "volume_above_measured_percent": -0.3, "vCPU_hours": 0.12, "longest_run": "Our DFT code, r²SCAN single point (20 atoms, 54 k-points, spin-polarised): 19 s on 4 vCPUs (AMD EPYC)"}, {"method": "r²SCAN", "program": "VASP 6.6.1", "values": {"formation energy": -2.532, "cohesive energy": 5.98}, "volume_above_measured_percent": -0.4}, {"method": "r²SCAN", "program": "ABINIT 10.8.3", "notes": ["With this program's PAW files, the formation energies of some oxides, nitrides and fluorides lay 0.04 to 0.07 eV per atom from another program's in tests."], "values": {"formation energy": -2.531}, "volume_above_measured_percent": 0.0}, {"method": "r²SCAN+D3", "program": "our DFT code", "values": {"formation energy": -2.56}, "volume_above_measured_percent": -1.7, "vCPU_hours": 0.16, "longest_run": "Our DFT code, r²SCAN+D3 single point with band energies (20 atoms, 54 k-points, bands at 44 k-points): 22 s on 16 vCPUs (Intel Xeon)"}, {"method": "r²SCAN+D4", "program": "our DFT code", "values": {"formation energy": -2.553}, "volume_above_measured_percent": -1.3, "vCPU_hours": 0.16, "longest_run": "Our DFT code, r²SCAN+D4 single point with band energies (20 atoms, 54 k-points, bands at 44 k-points): 21 s on 16 vCPUs (Intel Xeon)"}, {"method": "r²SCAN+rVV10", "program": "our DFT code", "values": {"formation energy": -2.57, "cohesive energy": 6.1}, "volume_above_measured_percent": -2.1, "vCPU_hours": 0.098, "longest_run": "Our DFT code, r²SCAN+rVV10 single point (20 atoms, 54 k-points, spin-polarised): 18 s on 4 vCPUs (AMD EPYC)"}, {"method": "SCAN", "program": "VASP 6.6.1", "values": {"formation energy": -2.564}, "volume_above_measured_percent": -1.1}], "hybrid functionals": [{"method": "B3LYP", "program": "our DFT code", "values": {"formation energy": -2.574}, "volume_above_measured_percent": 3.1, "vCPU_hours": 0.45, "longest_run": "Our DFT code, B3LYP relaxation (20 atoms, 3×3×3 k-mesh, 6 steps): 65 s on 16 vCPUs (AMD EPYC)"}, {"method": "HSE06", "program": "our DFT code", "values": {"formation energy": -2.459}, "volume_above_measured_percent": 0.9, "vCPU_hours": 0.43, "longest_run": "Our DFT code, r²SCAN single point (20 atoms, 160 k-points): 35 s on 4 vCPUs (Intel Xeon)"}, {"method": "HSE06", "program": "VASP 6.6.1", "values": {"formation energy": -2.461}, "volume_above_measured_percent": 0.8}, {"method": "HSE06+D3", "program": "our DFT code", "values": {"formation energy": -2.507}, "volume_above_measured_percent": -2.4, "vCPU_hours": 0.24, "longest_run": "Our DFT code, HSE06+D3 relaxation (20 atoms, 3×3×3 k-mesh, 5 steps): 19 s on 16 vCPUs (AMD EPYC)"}, {"method": "HSEsol", "program": "our DFT code", "values": {"formation energy": -2.522}, "volume_above_measured_percent": -1.9, "vCPU_hours": 0.63, "longest_run": "Our DFT code, HSEsol relaxation (20 atoms, 3×3×3 k-mesh, 7 steps): 1.7 min on 16 vCPUs (AMD EPYC)"}, {"method": "PBE0", "program": "our DFT code", "values": {"formation energy": -2.462}, "volume_above_measured_percent": 0.8, "vCPU_hours": 0.45, "longest_run": "Our DFT code, PBE0 single point (20 atoms, 3×3×3 k-mesh): 35 s on 16 vCPUs (Intel Xeon)"}, {"method": "r²SCAN0", "program": "our DFT code", "values": {"formation energy": -2.589}, "volume_above_measured_percent": -1.7, "vCPU_hours": 0.29, "longest_run": "Our DFT code, r²SCAN0 relaxation (20 atoms, 3×3×3 k-mesh, 6 steps): 27 s on 16 vCPUs (AMD EPYC)"}, {"method": "r²SCANh", "program": "our DFT code", "values": {"formation energy": -2.56}, "volume_above_measured_percent": -0.9, "vCPU_hours": 0.36, "longest_run": "Our DFT code, r²SCANh relaxation (20 atoms, 3×3×3 k-mesh, 5 steps): 46 s on 16 vCPUs (AMD EPYC)"}]}, "without_a_value": [{"methods": ["AM05 in VASP"], "why": "It ran, and gave no value of this that we count. Its report says: Elemental O couldn't be calculated in AM05, so there is no formation energy."}, {"methods": ["r²SCAN-L in VASP"], "why": "Our set-up doesn't run it."}, {"methods": ["OFR2 in VASP"], "why": "Our set-up doesn't run it."}]}